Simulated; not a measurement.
{"formula": "C4H9NO", "space_group": "P2_1/c", "property": "relaxed structure and formation energy", "method": {"name": "r²SCAN+rVV10", "program": "dft", "known_error": "On molecular and organic crystals with hydrogen in our tests, none with a Hubbard U, it put 14 formation energies 0.1 eV per atom below their measured enthalpies, and made volumes 5% too small, on average. Its competing phases and elements may have used any of our builds. Put on one zero, their energies agreed within 0.13 meV per atom in nine of ten, but about one magnetic run in fifty ended in another state."}, "notes": ["The hull is built from a list of measured and predicted phases of these elements, in the same method. Most of those were relaxed by a learned potential and then loosely by DFT, which in a few left the potential's cell as it was.", "The formation energy leaves out zero-point energy, which matters with so much hydrogen, and in our tests those of compounds rich in N–H bonds lay 0.06 to 0.19 eV per atom below their measured enthalpies.", "The cohesive energy is relative to free atoms, and not to free molecules.", "An organic compound can lie far above the hull and still keep, since its bonds change only over high barriers.", "The groups are judged by their atoms' distances, and leave out bonds to metals.", "A label such as C1 counts that element's sites, in the structure's order.", "The formation energy is relative to graphite, H₂ molecules, O₂ molecules and N₂ molecules.", "In a crystal of molecules, the gap in r²SCAN+rVV10 was typically 35 to 45% narrower than by G₀W₀ in our tests."], "values": {"formation_energy_eV_per_atom": -0.348, "energy_above_hull_meV_per_atom": 53, "cohesive_energy_eV_per_atom": 4.32, "band_gap_eV": 5.33, "gap_is_direct": false, "least_direct_gap_eV": 5.4, "density_g_per_cm3": 1.22, "volume_Å3_per_atom": 7.92, "magnetic_order": "none", "covalent_groups_of_non_metals_per_formula_unit": {"C4H9NO": 1}, "dimensions_of_bonding": 0, "is_polar": false, "nearest_neighbours_Å": {"H–N": 1.02, "C–H": 1.09, "C–O": 1.25}, "neighbours": {"C1": "3 H at 1.09 Å and 1 C at 1.52 Å", "C2 and C3": "2 H at 1.09 to 1.10 Å (106° apart) and 2 C at 1.51 to 1.52 Å (C–C–C 112 to 113°)", "C4": "1 O at 1.25 Å, 1 N at 1.33 Å (O–C–N 122°) and 1 C at 1.51 Å", "H1, H2, H3, H4, H5, H6 and H7": "1 C at 1.09 to 1.10 Å", "H8 and H9": "1 N at 1.02 Å, facing 1 O at 1.83 to 1.91 Å (N–H···O 166 to 176°)", "O": "1 C at 1.25 Å", "N": "2 H at 1.02 Å (121° apart) and 1 C at 1.33 Å"}, "lowest_mixture_of_other_formulas": [{"formula": "NH3·H2O", "space_group": "Pbca", "share_of_atoms": 0.467, "formation_energy_eV_per_atom": -0.675}, {"formula": "CH4", "space_group": "I-43m", "share_of_atoms": 0.333, "formation_energy_eV_per_atom": -0.258, "structure_is_from": "the Materials Project"}, {"formula": "C", "share_of_atoms": 0.2}], "energy_above_that_mixture_meV_per_atom": 53}, "measured": ["Measured at 150 K: a = 9.814 Å, b = 5.923 Å, c = 9.701 Å and β = 112.07° (Lewis and Tocher, Acta Crystallographica E, 2005; COD 2206265). The relaxed volume is 9.0% smaller. In the measured cell, the relaxed fractional coordinates put every atom but H within 0.18 Å of its measured place, and every H within 0.35 Å. A measured place of H is often rough, above all where it was found with X-rays, which hardly see H and put it too near the atom that it is bonded to.", "Measured: volume 8.71 Å³/atom (150 K, diffraction)."], "structure": {"cell": {"a": 9.258, "b": 5.886, "c": 9.644, "beta": 115.22}, "sites": [["C", "4e", 0.0937, 0.1886, 0.3952], ["C", "4e", 0.2199, 0.1415, 0.9011], ["C", "4e", 0.2227, 0.5677, 0.4953], ["C", "4e", 0.3415, 0.7454, 0.498], ["H", "4e", -0.0263, 0.2383, 0.8424], ["H", "4e", 0.0948, 0.0387, 0.3292], ["H", "4e", 0.1153, 0.1318, 0.5104], ["H", "4e", 0.1049, 0.6497, 0.4454], ["H", "4e", 0.1983, 0.0882, 0.7852], ["H", "4e", 0.2452, 0.5207, 0.6126], ["H", "4e", 0.3375, 0.2218, 0.9504], ["H", "4e", 0.3917, 0.6641, 0.2191], ["H", "4e", 0.4921, 0.5103, 0.1284], ["O", "4e", 0.3662, 0.7176, 0.8826], ["N", "4e", 0.4156, 0.6364, 0.1268]], "relaxed_in": "r²SCAN+rVV10", "before_relaxation": {"source": "a measured one from the Crystallography Open Database", "space_group": "P2_1/c", "cell": {"a": 9.814, "b": 5.923, "c": 9.701, "beta": 112.07}, "sites": [["C", "4e", 0.1065, 0.2108, 0.396], ["C", "4e", 0.2244, 0.1237, 0.8965], ["C", "4e", 0.2384, 0.5724, 0.4997], ["C", "4e", 0.3498, 0.7476, 0.4991], ["H", "4e", 0.0086, 0.216, 0.8624], ["H", "4e", 0.102, 0.086, 0.336], ["H", "4e", 0.1256, 0.155, 0.494], ["H", "4e", 0.14, 0.656, 0.4659], ["H", "4e", 0.2034, 0.064, 0.795], ["H", "4e", 0.2572, 0.525, 0.5988], ["H", "4e", 0.32, 0.201, 0.9337], ["H", "4e", 0.3942, 0.664, 0.2034], ["H", "4e", 0.4784, 0.522, 0.124], ["O", "4e", 0.3768, 0.7161, 0.8861], ["N", "4e", 0.4139, 0.635, 0.123]]}}, "notes_on_the_results": {"notes": ["DFT reaches this structure both by itself and after a learned potential has taken the relaxation's first steps. No distortion of lower symmetry was looked for, except any that an order of spins or orbitals brings, so the crystal may be unstable against one.", "Its volume ends 9% smaller than in the measured structure from which it began. The calculation leaves out thermal and zero-point expansion.", "The strongest bonds, judged by their lengths, form separate C₄H₉ON groups, and the shortest contact between those is H–O at 1.83 Å. Between atoms other than H it is O–N at 2.83 Å.", "Learned potentials relaxed some other structures of this formula and put them higher, and DFT didn't calculate them. The nearest is in space group P2_12_12_1, and is estimated to lie about 110 meV per atom higher.", "The relaxed crystal is itself among the listed phases, and the Materials Project or the COD lists a sample in its space group.", "No moments survive from a start with parallel spins.", "The band gap is indirect, from the zone-boundary point k = (0.5, 0.5, 0) to the zone-boundary point k = (0.5, 0, 0). The least direct gap lies at the zone-boundary point k = (0.5, 0, 0). Here k is in the reciprocal axes of the conventional cell."]}, "run_times": {"relaxation_and_ground_state": ["The learned potential PET-MAD, first guess at the structure, which DFT may not use (60 atoms): 29 s on 4 vCPUs (AMD EPYC).", "r²SCAN+rVV10 single point, 2 runs (60 atoms, spin-polarised): 11 s (24 k-points) and 12 s (16 k-points) on 16 vCPUs (AMD EPYC).", "r²SCAN+rVV10 relaxation, 5 runs (60 atoms): from 9 s (24 k-points, 2 steps) to 24 s (16 k-points, 13 steps) on 16 vCPUs (AMD EPYC), summing to 83 s.", "r²SCAN+rVV10 single point with band energies, 2 runs (60 atoms, 24 k-points): 11 s (bands at 31 k-points) and 15 s (bands at 63 k-points) on 16 vCPUs (AMD EPYC).", "Together these used 37 vCPU-minutes."]}}